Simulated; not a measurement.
{"formula": "SrTiO3", "space_group": "Pm-3m", "property": "point defect", "of": {"defect": "Li on Sr's site"}, "method": {"name": "DD-RSH-CAM supercell at one k-point, with the atoms relaxed from where r²SCAN left them after a search in PBEsol, and corrected for its size, with r²SCAN's changes of energy in a larger supercell of 130 atoms", "program": "VASP 6.6.1, with our DFT code for the band gap and the permittivities, and pydefect 0.10.1 for the correction", "known_error": "Four deep acceptors' levels were 0.4 to 1.2 eV deeper than measured; those tests had no larger supercell and no relaxation in the hybrid."}, "notes": ["Charges from +1 to −1 were calculated, in a supercell of 60 atoms whose images lie 9.6 Å apart. There, at one mean-value k-point, away from Γ, VASP relaxed nine defect structures with PBEsol, and then, with r²SCAN, the best at each charge that the defect held. A relaxation stops, often at its first step in the second functional, once it is predicted to gain under 4 meV more in the first or 8 meV in the second, and that gain is counted. One that runs out of steps may have up to 50 meV left. The size correction (after Kumagai and Oba) uses a static permittivity taken as over 200. In our DFT code's perturbation theory with r²SCAN a polar vibration is imaginary, at 87i cm⁻¹, so the crystal has no static permittivity of its own, and that vibration is taken as real and very soft.", "The remaining notes are on the crystal's structure and ground state.", "The gap in r²SCAN is typically 20 to 30% too narrow, by our tests."], "caution": "Some of these results are doubtful; see the notes after them.", "values": {"host_band_gap_eV": 4.26, "stable_charges": [1, -1], "transition_levels": [{"charges": "+1/-1", "above_valence_band_eV": 1.13, "below_conduction_band_eV": 3.13}]}, "structure": {"cell": {"a": 3.907}, "sites": [["Sr", "1a", 0, 0, 0], ["Ti", "1b", 0.5, 0.5, 0.5], ["O", "3c", 0, 0.5, 0.5]], "relaxed_in": "r²SCAN", "starting_structure": "a measured one from the Crystallography Open Database"}, "ground_state": {"method": "r²SCAN", "program": "our DFT code", "energy_above_hull_meV_per_atom": 0, "magnetic_order": "none"}, "notes_on_the_results": {"notes": ["The perfect crystal gains by a distortion that a defect or a carrier set off in another calculation, so it is probably unstable at 0 K, and these numbers are for the undistorted form.", "VASP then relaxed the perfect cell and three of the defect's structures in DD-RSH-CAM, on the same lattice. The perfect cell's atoms hardly moved. The valence-band top is the perfect cell's highest level, moved by r²SCAN's step from its k-point to the true top, and the gap of 4.3 eV is DD-RSH-CAM's by our DFT code. DD-RSH-CAM's share of exact exchange falls from 100% at short range to 18% at long range, which is the inverse of the crystal's electronic permittivity, and is half way between at 0.3 Å. Where a band edge is made of d levels whose shell isn't full, DD-RSH-CAM's gap can be far too wide: by 1 to 3 eV in the monoxides from MnO to NiO (Liu et al., 2020, J. Phys.: Condens. Matter 32, 015502). In our tests it is 0.7 eV too wide in TiO₂, whose shell is empty, and in LiCoO₂, whose cobalt has no moment, it is 6.5 eV where HSE06 gives 4.2.", "With r²SCAN, VASP also relaxed the states that are stable or nearly so in a larger supercell, of 130 atoms whose images lie 12.4 Å apart, and corrected them likewise. That changed their energies by −0.25 eV at +1, −0.10 eV at 0 and −0.04 eV at −1. DD-RSH-CAM wasn't run in that cell, and its energies at those charges are given the same changes. A still larger cell might move a level by up to as much again, either way.", "As the Fermi level rises through the gap, the defect's charge goes from +1 to −1. (+1/−1) lies 1.13 eV above the valence-band top and 3.13 eV below the conduction-band bottom. It takes more than one electron at once (negative U), and there the charge 0 lies 0.18 eV higher.", "Counting from the valence-band top, the study from r²SCAN's energies, in HSE06's gap of 3.3 eV, has (+1/−1) at 0.52 eV. That puts (+1/−1) 2.82 eV below HSE06's conduction-band bottom.", "At a charge of −1, it has 4 O at 2.05 to 2.21 Å, where Sr had 12 O at 2.76 Å, and lies 1.0 Å off the site. At a charge of +1, it has 6 O at 1.96 to 2.81 Å, where Sr had 12 O at 2.76 Å, and lies 0.8 Å off the site, and one O atom has moved 1.4 Å off its site.", "The defect's own relaxation in DD-RSH-CAM gained 0.20 eV at +1, 0.20 eV at 0 and 0.18 eV at −1.", "The following capture's numbers are only for information, and aren't settled, since one of its two states isn't counted as stable. At a charge of 0 the defect can capture an electron from the conduction-band bottom, which frees 3.31 eV. The atoms then move, by 2.9 amu^½ Å in mass-weighted distance, and give 1.36 eV to phonons, so the emission peaks at 1.95 eV. Of that relaxation, 0.39 eV is the correction for the cell's size, mostly for the ions' polarisation beyond it. The motion and its forces are only those within the cell. By the forces that set off that motion, the phonons' mean energy is 61 meV, and so the Huang–Rhys factor is 22. That makes the band 0.68 eV wide at half its height in the cold, and 0.74 eV at 300 K. The two states' parabolas cross 0.70 eV up, which is the classical barrier to capture without light. Any error in DD-RSH-CAM's gap passes into these energies. This capture is at the level (0/−1), 0.96 eV above the valence-band top and 3.31 eV below the conduction-band bottom. That isn't among the levels above, since the state at a charge of 0 misses being stable by 0.18 eV where it comes nearest. In that state, with one unpaired electron and 69% of the atoms' spin on one O, it has 6 O at 2.02 to 2.96 Å, where Sr had 12 O at 2.76 Å, and lies 1.1 Å off the site.", "Places off the site weren't searched at a charge of −1, and so small an ion may lie lower at one. This Li has no valence electron left to give once the defect's charge is −1, so at +1 the further holes are on the host's atoms, some of which may have formed a new bond. Only the nearest neighbours are listed, so longer bonds may be left out."]}, "run_times": {"this_property": ["Our DFT code, r²SCAN DFPT permittivity and Born charges with their ground state (5 atoms, 256 k-points, 256-point k-mesh for the density and further k-points of its own for the field's response): 14 s on 4 vCPUs (Intel Xeon Platinum 8259CL).", "Our DFT code, RPA@r²SCAN dielectric matrix at one q-point with its ground state (5 atoms, 2×2×2 k-mesh, 535 empty bands, 150 eV screening cutoff): 4 s on 4 vCPUs (AMD EPYC).", "Our DFT code, DD-RSH-CAM single point (5 atoms, 128 k-points): 7 s on 16 vCPUs (AMD EPYC).", "Our DFT code, r²SCAN single point (5 atoms, 128 k-points): 6 s on 4 vCPUs (Intel Xeon Platinum 8259CL).", "Our DFT code, HSE06 single point (5 atoms, 128 k-points): 5 s on 16 vCPUs (AMD EPYC).", "Our DFT code, r²SCAN single point with band energies (5 atoms, 500 k-points, bands at 4 k-points): 4 s on 4 vCPUs (AMD EPYC).", "Our DFT code, r²SCAN DFPT Γ-point phonons, permittivity and Born charges with their ground state (5 atoms, 256 k-points, 256-point k-mesh for the density and further k-points of its own for the field's response): 16 s on 4 vCPUs (Intel Xeon 6975P-C).", "pydefect, finite-size charge corrections, 24 runs: 2 to 3 s each on 4 vCPUs, summing to 54 s.", "Its runs, timed or not, include those on the perfect crystal, and the semilocal search for the defect's structures."]}}